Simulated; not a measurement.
{"formula": "NaPbScCl6", "space_group": "P-31c", "property": "band gap", "method": {"name": "HSE06, without phonons or spin–orbit coupling, but for the values that name the coupling", "program": "dft", "known_error": "In our tests on ten halides of Tl or Pb, HSE06 without spin–orbit coupling missed the measured gap by 0.3 eV on average, either way."}, "notes": ["HSE06's band edges were sought on its k-mesh, at points where the ground state's bands lie at or near their edges, and where its own levels pointed to a narrower gap. So a place that symmetry doesn't fix is usually taken from those bands, and is only rough.", "The change that spin–orbit coupling makes to the gap is from HSE06 made self-consistent with it.", "In our tests on five halides of Tl or Pb, HSE06's gap with the coupling was 0.4 to 1.0 eV narrower than the measured one.", "Coordinates of k are in the reciprocal axes of the conventional cell."], "structure": {"cell": {"a": 6.918, "c": 11.59}, "sites": [["Na", "2b", 0, 0, 0], ["Pb", "2c", "1/3", "2/3", 0.25], ["Sc", "2d", "2/3", "1/3", 0.25], ["Cl", "12i", 0.0429, 0.3679, 0.6259]], "relaxed_in": "r²SCAN+rVV10", "starting_structure": "a calculated one from the Alexandria database"}, "values": {"band_gap_eV": 4.98, "gap_type": "indirect", "valence_top_at": "near k = (0.29, −0.15, 0.13)", "conduction_bottom_at": "near k = (0.33, 0.33, 0.17)", "least_direct_gap_eV": 5.02, "least_direct_gap_at": "near k = (0.29, −0.15, 0.13)", "band_gap_with_spin_orbit_eV": 4.7, "gap_type_with_spin_orbit": "direct, or nearly so", "least_direct_gap_with_spin_orbit_eV": 4.7}, "ground_state": {"method": "r²SCAN+rVV10", "program": "dft", "energy_above_hull_meV_per_atom": 25, "band_gap_eV": 3.98, "band_gap_with_spin_orbit_eV": 3.9, "magnetic_order": "none"}, "run_times": {"this_property": ["HSE06 single point with band energies, 2 runs (18 atoms, 12 k-points): 25 s (bands at 3 k-points) and 39 s (bands at 4 k-points) on 16 vCPUs (Intel Xeon).", "HSE06+SOC single point with band energies (18 atoms, 12 k-points, bands at 3 k-points): 2.3 min on 32 vCPUs (Intel Xeon).", "Together these used 91 vCPU-minutes."]}}